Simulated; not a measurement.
{"material": "amorphous Sb₃₇Te₆₃", "family": "selector and phase-change alloys", "design": {"base": "Sb", "second": "Te", "second_percent": 63, "third": null, "third_percent": 0, "fourth": null, "fourth_percent": 0}, "nominal_atomic_percent": {"Sb": 37.0, "Te": 63.0}, "method": "One cell of this glass, which learned potentials quenched from the melt and DFT then relaxed. One cell's values scatter about the glass's. The melts were cooled under a load, which was chosen to bring six trial glasses near their measured densities. So fast a quench leaves more disorder than a real glass has, and the composition may really crystallise or unmix. VASP then calculated the cells in r²SCAN+rVV10 at one k-point, without spin. A cell counts as relaxed if no force is over 0.15 eV/Å. A learned potential proposes how the ions follow a strain or a field, and directions in which it slides are pinned. That can leave one cell's modulus a fifth too high. The moduli are Voigt's averages, an upper bound. Neighbours are counted within 0.4 Å of the sum of their covalent radii but not across four-membered rings, and their means are over the atoms. The mean bond length averages each kind of bond's median. The formation energy is from the elements' crystals and molecules, whose runs had their own cutoff and k-meshes, with no correction. The electrons' responses are plain r²SCAN's. The spectrum is of independent electrons on a finer mesh, with the empty bands raised by HSE06's shift. Tauc's line is fitted where α is 100,000 to 400,000 per cm. The index is at 1550 nm, from that spectrum alone. The index leaves out the defects' absorption, below the Tauc gap or under 0.25 eV in r²SCAN. A nearly gapless cell's index can be a fifth from the others'.", "check_against_measurements": {"summary": "Against measurements on chalcogenide films and glasses, this method's mean error, and its root-mean-square error in a change, were: density 3% low and 4% (32 cases, and 1 with no value); Young's modulus 14% low and 20% (32 cases); index 7% high and 11% (18 cases); dielectric constant κ 4% high and 24% (8 cases, and 2 with no value); Tauc gap 22% low and 29% (27 cases). Over amorphous materials of all sorts, they were 1% high and 2% for 50 bond lengths, and 1% high and 13% for 53 coordination numbers. Between like materials the Tauc gap did no better than predicting no change. There were too few cases to judge dielectric constant κ. No formation energy or thermal conductivity was compared.", "properties": {"density": {"bar": "met", "least_change_taken_as_resolved": "10%"}, "Young's modulus": {"bar": "missed, with an error in a change of 20%, against a bar of 13% and 44% for predicting no change", "least_change_taken_as_resolved": "22%"}, "refractive index": {"bar": "missed, with an error in a change of 11%, against a bar of 3.5% and 22% for predicting no change", "least_change_taken_as_resolved": "13%"}, "mean bond length": {"bar": "missed, with an error in a change of 2.7% among films, against a bar of 2% and 22% for predicting no change", "least_change_taken_as_resolved": "4%"}, "mean coordination number": {"bar": "missed, with an error in a change of 13% (15% among films), against a bar of 10% and 69% for predicting no change", "least_change_taken_as_resolved": "17%"}}, "failed": {"Tauc gap, between like materials": "an error in a change of 29%, against a bar of 9% and 24% for predicting no change"}}, "atoms_in_the_cell": {"Sb": 36, "Te": 62}, "density_g_per_cm3": 5.913, "youngs_modulus_gpa": 22.145, "mean_coordination": 2.653, "mean_bond_length_angstrom": 2.915, "formation_energy_ev_per_atom": 0.002, "bulk_modulus_gpa": 18.578, "shear_modulus_gpa": 8.508, "failures": [], "structure_from_the_learned_potential": {"cubic_cell_side_angstrom": 14.886, "positions_angstrom": {"Sb": [[4.724, 3.189, 10.025], [1.976, 7.182, 5.813], [10.016, 5.286, 0.256], [12.279, 11.986, 6.344], [3.962, 2.692, 0.836], [2.967, 14.734, 7.525], [0.205, 8.288, 3.759], [2.078, 8.736, 12.451], [12.048, 2.041, 13.671], [6.143, 6.403, 13.585], [1.204, 12.396, 10.141], [13.358, 0.878, 7.569], [7.675, 2.177, 3.882], [13.815, 6.773, 13.601], [13.709, 9.17, 10.112], [6.491, 4.766, 6.913], [3.195, 10.56, 1.751], [4.574, 7.102, 9.933], [12.619, 4.543, 5.609], [10.571, 7.168, 4.021], [10.965, 9.762, 0.83], [6.418, 11.392, 11.075], [7.262, 11.204, 0.007], [1.008, 0.6, 13.906], [3.574, 12.877, 13.384], [6.429, 6.886, 3.385], [8.196, 1.086, 8.276], [4.668, 13.778, 3.779], [6.871, 11.431, 6.442], [5.869, 8.768, 7.333], [9.906, 14.026, 11.648], [10.106, 7.671, 11.952], [9.985, 10.207, 9.135], [8.535, 2.96, 12.003], [0.525, 13.635, 3.977], [1.47, 3.31, 6.453]], "Te": [[8.753, 13.286, 3.352], [0.708, 9.309, 7.667], [1.389, 1.922, 9.237], [0.654, 11.377, 12.709], [12.178, 11.988, 9.467], [7.816, 12.61, 8.833], [13.944, 2.083, 5.002], [5.885, 0.816, 1.798], [3.465, 5.928, 12.331], [2.509, 13.267, 1.34], [8.072, 7.18, 6.461], [12.976, 14.558, 0.047], [0.887, 4.859, 14.634], [12.078, 7.017, 1.473], [5.868, 11.155, 2.724], [6.998, 4.941, 10.097], [8.863, 5.106, 2.991], [9.981, 0.91, 2.688], [14.594, 0.05, 10.61], [3.041, 9.59, 9.511], [12.259, 9.312, 12.787], [6.982, 14.659, 5.402], [4.69, 6.949, 1.075], [2.078, 4.804, 3.932], [8.996, 11.222, 12.33], [3.33, 5.106, 8.085], [9.726, 12.511, 0.745], [5.294, 4.454, 4.275], [3.745, 1.446, 13.208], [6.77, 0.991, 10.923], [5.293, 1.875, 7.545], [9.269, 9.485, 3.134], [0.029, 3.014, 12.754], [11.029, 14.583, 6.353], [14.297, 5.41, 3.257], [9.894, 10.308, 6.303], [1.66, 10.99, 4.237], [6.266, 13.641, 13.83], [0.159, 6.735, 11.001], [12.326, 3.609, 8.647], [14.559, 5.413, 7.42], [1.336, 1.72, 1.62], [3.764, 13.538, 10.446], [8.659, 7.95, 14.51], [2.758, 0.922, 4.815], [9.317, 0.785, 13.911], [11.943, 3.208, 1.297], [11.265, 5.079, 12.332], [4.068, 12.164, 6.44], [4.478, 10.142, 13.585], [7.067, 8.717, 10.288], [10.567, 1.727, 9.944], [13.527, 10.872, 1.747], [7.011, 3.841, 14.433], [0.867, 8.345, 0.2], [4.254, 8.564, 4.77], [11.59, 7.711, 8.992], [12.509, 13.151, 12.524], [8.97, 3.307, 6.468], [13.241, 8.818, 5.776], [0.218, 13.377, 6.833], [12.481, 12.793, 3.481]]}}, "structure_relaxed_by_dft": {"cubic_cell_side_angstrom": 15.114, "positions_angstrom": {"Sb": [[4.915, 3.558, 10.35], [2.066, 7.377, 5.993], [10.177, 5.311, 0.291], [12.498, 12.357, 6.409], [3.992, 2.621, 1.03], [3.031, 0.138, 7.909], [0.402, 8.665, 3.923], [2.16, 8.322, 12.741], [12.105, 1.836, 13.938], [6.262, 6.226, 14.051], [1.153, 12.875, 10.073], [13.46, 1.043, 7.681], [7.562, 2.163, 3.718], [13.844, 6.878, 13.813], [14.006, 9.335, 10.343], [6.935, 4.922, 7.06], [3.374, 10.494, 1.771], [4.592, 7.888, 10.707], [12.947, 4.796, 5.441], [10.452, 7.308, 4.304], [10.812, 9.759, 0.991], [6.634, 11.448, 11.073], [7.282, 11.36, 15.079], [1.278, 0.602, 13.939], [3.612, 12.428, 13.365], [6.501, 6.984, 3.565], [8.21, 1.163, 8.417], [4.644, 14.067, 3.956], [6.935, 11.616, 6.548], [5.896, 8.97, 7.438], [10.137, 14.054, 11.79], [10.287, 7.578, 11.907], [10.316, 10.223, 9.045], [8.661, 2.944, 12.247], [0.501, 13.972, 4.017], [1.555, 3.465, 6.526]], "Te": [[8.795, 13.531, 3.354], [0.792, 9.643, 7.83], [1.225, 2.058, 9.292], [0.702, 11.321, 12.349], [12.409, 12.049, 9.613], [7.996, 12.751, 8.92], [14.399, 2.306, 5.153], [5.912, 0.637, 1.753], [3.216, 5.583, 13.144], [2.449, 12.949, 0.786], [8.515, 7.375, 6.562], [13.347, 14.691, 15.047], [1.078, 4.72, 14.721], [12.143, 7.087, 1.497], [5.928, 11.484, 2.688], [7.312, 5.033, 10.614], [9.0, 5.208, 3.063], [9.964, 0.923, 2.678], [14.615, 0.125, 10.777], [3.809, 10.18, 9.178], [12.351, 9.264, 13.02], [6.878, 15.078, 5.428], [4.782, 6.896, 1.299], [2.125, 5.074, 4.014], [9.183, 11.366, 12.483], [3.92, 5.959, 8.759], [9.745, 12.591, 0.868], [5.36, 4.608, 4.699], [3.914, 1.656, 13.504], [6.832, 1.076, 11.11], [5.175, 2.291, 7.756], [8.971, 9.42, 3.143], [15.086, 2.944, 12.929], [11.171, 14.962, 6.394], [14.613, 5.737, 3.184], [10.196, 10.483, 6.234], [1.893, 11.419, 4.195], [6.206, 13.656, 13.857], [0.084, 6.776, 11.208], [12.32, 3.63, 8.721], [14.727, 5.571, 7.424], [1.422, 1.413, 1.522], [3.642, 14.129, 10.591], [8.647, 7.864, 14.465], [2.658, 1.008, 4.798], [9.48, 0.481, 14.092], [12.046, 3.172, 1.264], [11.45, 5.104, 12.546], [4.306, 12.626, 6.716], [4.595, 9.834, 13.988], [7.343, 8.743, 10.247], [10.582, 1.798, 10.026], [13.316, 10.739, 2.109], [7.171, 3.66, 14.822], [0.698, 8.57, 0.051], [4.338, 8.796, 4.889], [11.887, 7.782, 9.115], [12.827, 13.29, 12.633], [9.071, 3.156, 6.407], [13.735, 9.309, 6.015], [0.204, 13.717, 6.827], [12.623, 12.989, 3.561]]}}, "run_times": ["melt and quench on a learned NEP in LAMMPS, and an anneal on PET-MAD-S 1.6, 6 runs (98 to 102 atoms): 1,008 to 1,273 s each on 4 vCPUs (AMD EPYC).", "r²SCAN+rVV10 relaxation in VASP, 5 runs (98 to 102 atoms): 771 to 1,426 s each on 16 vCPUs (AMD EPYC, Intel Xeon).", "a step, with no result, 3 runs: 80 to 11,159 s each on 16 vCPUs (AMD EPYC, Intel Xeon).", "r²SCAN+rVV10 elastic constants in VASP, 5 runs (98 to 102 atoms): 903 to 1,296 s each on 16 vCPUs (AMD EPYC, Intel Xeon).", "HSE06 levels in VASP, 3 runs (98 to 102 atoms): 171 to 209 s each on 16 vCPUs (AMD EPYC, Intel Xeon).", "r²SCAN optical spectrum in VASP, 3 runs (98 to 102 atoms): 391 to 893 s each on 16 vCPUs (AMD EPYC, Intel Xeon)."]}